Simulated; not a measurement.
{"formula": "CuAlSe2", "space_group": "I-42d", "property": "point defect", "of": {"defect": "interstitial H"}, "method": {"name": "HSE06 supercell at one k-point, with the atoms held where r²SCAN left them after a search in PBEsol, and corrected for its size", "program": "VASP 6.6.1, with our DFT code for the band gap and the permittivities, and pydefect 0.10.1 for the correction", "known_error": "Hydrogen's levels were 0.09 eV from measured ones on average in eight semiconductors."}, "notes": ["Charges from +1 to −1 were calculated, in a supercell of 48 atoms whose images lie 10.4 Å apart. There, at one k-point, VASP relaxed eleven defect structures with PBEsol, and then, with r²SCAN, the best at each charge that the defect held. A relaxation stops, often at its first step in the second functional, once it is predicted to gain under 4 meV more in the first or 8 meV in the second, and that gain is counted. One that runs out of steps may have up to 50 meV left. The size correction (after Kumagai and Oba) uses a static permittivity of 8.8 to 9.0 by axis.", "Only a few of its possible places were calculated, so a lower one may have been missed. Only the nearest neighbours are listed, so longer bonds may be left out.", "The remaining notes are on the crystal's structure and ground state.", "r²SCAN puts Cu's and Ag's filled d levels too high, so such a compound's gap is typically 0.6 to 1.1 eV too narrow, and can close."], "values": {"host_band_gap_eV": 2.28, "stable_charges": [1, -1], "transition_levels": [{"charges": "+1/-1", "above_valence_band_eV": 0.92, "below_conduction_band_eV": 1.36}]}, "structure": {"cell": {"a": 5.595, "c": 11.046}, "sites": [["Cu", "4a", 0, 0, 0], ["Al", "4b", 0, 0, 0.5], ["Se", "8d", 0.2526, 0.25, 0.125]], "relaxed_in": "r²SCAN", "starting_structure": "a measured one from the Crystallography Open Database"}, "ground_state": {"method": "r²SCAN", "program": "our DFT code", "energy_above_hull_meV_per_atom": 0, "magnetic_order": "none"}, "notes_on_the_results": {"notes": ["VASP then ran HSE06 on four of the defect's structures and on the perfect cell, with the atoms held. Those are the states that were stable in r²SCAN or might become so, and the hybrid hasn't tested any other charge. The valence-band top is the perfect cell's highest level, moved by r²SCAN's step from its k-point to the true top, and the gap of 2.3 eV is HSE06's by our DFT code.", "As the Fermi level rises through the gap, the defect's charge goes from +1 to −1. (+1/−1) lies 0.92 eV above the valence-band top and 1.36 eV below the conduction-band bottom. It takes more than one electron at once (negative U), and there the charge 0 lies 0.31 eV higher.", "Counting from the valence-band top, the study from r²SCAN's energies, in the same gap, has (+1/−1) at 0.94 eV.", "At a charge of +1, it has 1 Se at 1.56 Å and 1 Cu at 1.78 Å. At a charge of −1, it has 2 Al at 1.74 Å."]}, "run_times": {"this_property": ["Our DFT code, r²SCAN single point (8 atoms, 75 k-points): 9 s on 4 vCPUs (Intel Xeon).", "Our DFT code, HSE06 single point with band energies (8 atoms, 75 k-points, bands at 1 k-point): 74 s on 16 vCPUs (Intel Xeon).", "Our DFT code, r²SCAN single point with band energies (8 atoms, 147 k-points, bands at 4 k-points): 14 s on 4 vCPUs (Intel Xeon).", "Our DFT code, r²SCAN DFPT Γ-point phonons, permittivity and Born charges with their ground state (8 atoms, 5×5×5 k-mesh, 6×6×6 k-mesh for the field's response in a reduced basis): 4.8 min on 16 vCPUs (Intel Xeon).", "pydefect, finite-size charge corrections, 16 runs: 2 to 4 s each on 4 vCPUs, summing to 36 s.", "Its runs, timed or not, include those on the perfect crystal, and the semilocal search for the defect's structures."]}}